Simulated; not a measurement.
{"formula": "La2PtAu3Sn4", "space_group": "P-4m2", "property": "optical response and colour of a metal", "method": {"name": "r²SCAN", "program": "dft", "known_error": "In our tests on 21 metals, its reflectance near 633 nm missed the measured one by 4 percentage points in the median, but by 19 to 28 in copper, TiN and AuAl₂, and in an earlier test by 38 in VN."}, "notes": ["The spectrum is that of independent particles, without local fields or spin–orbit coupling. The free electrons' damping isn't calculated, but taken as 0.1 eV. The transitions between bands are smeared by 0.1 eV, and their lifetimes, which would smooth peaks and dips, are left out.", "A reflectance is a flat surface's at normal incidence, and the colour is that of its mirror reflection in daylight. They and ε are means over polarisations. The film is free-standing and has that mean ε, and the sunlight is AM1.5G. The sphere is far smaller than the wavelength, and a value for a range is a mean over photon energy.", "r²SCAN puts the filled d bands of Au too high, so any transitions from them begin too low, in a true metal by some tenths of an eV. r²SCAN misplaces the f levels of La, so the transitions from or to them are unreliable.", "The lowest plasmon is taken as the first energy at which ε₁ rises through zero with an ε₂ under 2, or under 5 if that zero is sharp. The strongest peak of energy loss can lie far higher. Over 8 eV ε₁ often grazes zero, so the plasmon can be many eV wide, and another zero could have counted. Its energy hasn't been tested against measurement."], "values": {"unscreened_plasma_energy_of_free_electrons_eV": 4.52, "least_unscreened_plasma_energy_over_polarisations_eV": 3.4, "polarisation_of_plasmon_and_onset": "across c", "lowest_plasmon_eV": 11.85, "interband_onset_eV": null, "reflectance_percent": {"450 nm": 50, "550 nm": 54, "633 nm": 55, "650 nm": 56}, "permittivity_at_633_nm": {"ε1": -2.6, "ε2": 19}, "interband_ε2": {"0.5 eV": 56, "0.75 eV": 31, "1 eV": 23, "1.25 eV": 20, "1.5 eV": 26, "2 eV": 18, "3 eV": 12, "5 eV": 7.2}, "plasmonic_quality_−ε1/ε2_at_633_nm": 0.14, "colour_CIELAB": {"L*": 79, "a*": 0, "b*": 4, "C*": 4}, "sunlight_absorbed_by_an_opaque_piece_percent": 41, "daylight_through_a_10_nm_film_percent": 26, "width_of_hyperbolic_range_eV": 0.0, "absorption_of_a_small_sphere_in_water_um2_per_um3": {"400 to 700 nm": 17, "700 to 1350 nm": 6.0}, "mean_interband_ε2_from_800_to_2500_nm": 29}, "structure": {"cell": {"a": 4.672, "c": 11.058}, "sites": [["La", "2g", 0, 0.5, 0.2306], ["Pt", "1a", 0, 0, 0], ["Au", "1b", 0.5, 0.5, 0], ["Au", "2g", 0, 0.5, 0.6374], ["Sn", "1c", 0.5, 0.5, 0.5], ["Sn", "1d", 0, 0, 0.5], ["Sn", "2g", 0, 0.5, 0.8766]], "relaxed_in": "r²SCAN", "starting_structure": "a calculated one from the Alexandria database"}, "ground_state": {"method": "r²SCAN", "program": "dft", "energy_above_hull_meV_per_atom": 49, "magnetic_order": "none"}, "notes_on_the_results": {"notes": ["The free electrons' plasma energy is 4.52 eV (5.0 across c and 3.4 along c). The plasmon is given for light polarised across c, where the crystal conducts best. That polarisation's ε₁ first rises through zero at 1.31 eV, but with an ε₂ of 25 that is too damped to count as a plasmon. The lowest zero that is sharp, or has little loss, is the plasmon at 11.85 eV.", "For light polarised across c, the ε₂ of the transitions between bands is already over 1 at 0.3 eV, the lowest energy that is looked at, so no onset is given. A clear window, in which it stays under 1 just above the plasmon, is looked for only where the plasmon lies under 5 eV.", "At 633 nm, by axis, ε is −5.0 + 19i across c and 2.3 + 17i along c. Depending on the polarisation, it reflects 59% across c and 49% along c, a contrast of 10 points.", "The absorption of a small sphere of it in water has no strong, clear peak between 0.5 and 5 eV, but rises to 72 μm² per μm³ by 5 eV. The sphere's plasmon needs ε₁ near −3.5 and a small ε₂.", "From 2.80 eV to 3.96 eV, ε₁ is negative for one polarisation and positive for another, and that is the widest of several such stretches. But to count as hyperbolic it has to be larger in size than ε₂ in both, and no such range is 0.05 eV wide. Within that stretch it comes nearest at 3.16 eV, where ε is −3.4 + 11i across c and 1.7 + 12i along c."]}, "run_times": {"this_property": ["r²SCAN single point with independent-particle optics (10 atoms, 256 k-points, 128-point k-mesh for the optics, 175 bands, k·p interpolation between the k-points): 2.9 min on 4 vCPUs (AMD EPYC)."]}}